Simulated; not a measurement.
{"material": "amorphous Al₀.₈Sc₀.₂O₁.₅ on InP", "family": "amorphous insulators on silicon, germanium and other cubic channels", "design": {"channel": "InP", "host": "Al", "guest": "Sc", "share": 0.2, "nitrogen": 0}, "what": "one periodic stack of amorphous Al₀.₈Sc₀.₂O₁.₅ and InP(001), with two interfaces", "formula": "Al53In48Sc13O111P40", "method": "A stack is periodic, with two abrupt interfaces on InP(001), and has no native oxide, interlayer, hydrogen or fixed charge. Both of the channel's faces end in In. The insulator has just enough extra anions to take the electrons of the faces' cut bonds. The insulator was melted and quenched between the faces by the learned potential PET-MAD, with every mass set to 25 u, under restraints that keep the channel whole, its back bonds free of anions, the anions apart and the film unpolarised. Then r²SCAN relaxed it for up to about eight steps at one k-point, with the channel's inner planes held, and lined up the two sides by the potentials at their atoms. The insulator's edges are medians over 6 cells of the glass alone, which PET-MAD quenched and r²SCAN relaxed. They are from PBE0 with 1/ε∞ of exact exchange, in one snapshot of PET-MAD's zero-point and 300 K vibrations. The channel's edges are HSE06's at r²SCAN's lattice, with the valence edge raised as spin–orbit coupling raises r²SCAN's. The code is our DFT code, but for the channel's lattice and spin–orbit shift and the glass's ε∞, which are VASP's.", "check_against_measurements": {"summary": "This method failed its check, against internal photoemission from one group on 12 channels and photoemission from seven groups on silicon. Between channels, a change in the insulator's conduction edge over the channel's valence edge was 0.68 eV off (root mean square), where 0.5 was allowed and predicting no change gives 0.70. A change of insulator was 0.69 eV off for electrons, against 0.64, and 0.87 for holes, against 0.92. Without silica, both were about twice as far off as predicting no change. Against internal photoemission, the conduction edges of insulators other than silica lay 0.5 eV too low on silicon, on average, and 0.5 eV too high on germanium. Barriers for holes were 0.7 eV too high on average, and Al₂O₃'s and HfO₂'s on silicon 0.9 to 2.3 eV too high. Nine of the alloy channels weren't compared, SiGe among them. The channel's gap, which the barrier for electrons subtracts, is unchecked, as are the density, the permittivity and the bonds.", "properties": {}}, "caveats": ["The potential feels no long-range field, and it sets where the ions near the interface end up, and so the interface's dipole. Melting eight pairs again in r²SCAN moved their mean barriers by up to 0.7 eV, and the standard errors leave that out.", "A stack has a gap if r²SCAN gives it over 0.3 eV at its one k-point. The others are averaged in, and the mean is unsound if they are the majority.", "By our own rule, a cell is partly crystallised if its cations' strongest Bragg peak is over half a perfect crystal's. Glassy ones have 0.15 to 0.4 of it, and some lie between.", "The hybrid's gaps of these glasses can miss those of real films by about 2 eV either way. Silica's is 9.9 eV against a measured 8.9 (Afanas'ev and Stesmans, 2000)."], "against_photoemission": "This very pair wasn't compared. In the check's Al₂O₃ on InP, the insulator's conduction edge over the channel's valence edge is within 0.1 eV of one group's measured value, and the barrier for holes is 1.08 eV above what follows from that group's gap of the insulator. This design may miss by another amount.", "this_stack": {"electron_barrier_ev": 2.982, "hole_barrier_ev": 2.67, "r2scan_gap_at_one_k_point_ev": 1.586}, "mean_of_all_stacks": {"electron_barrier_ev": 2.96, "hole_barrier_ev": 2.693, "percent_with_a_gap": 100.0}, "partly_crystallised": false, "strongest_bragg_peak_of_the_cations": 0.169, "mean_atom_of_the_channel_faces": {"bonds_to_insulator_anions": 2.438, "bonds_to_insulator_cations": 0.562, "bonds_along_the_face": 0.0, "share_with_under_four_bonds": 0.0}, "largest_force_left_ev_angstrom": 0.034, "quench_ps": 13.8, "structure_from_learned_potential": {"lattice_angstrom": [[11.81, 0.0, 0.0], [0.0, 11.81, 0.0], [0.0, 0.0, 31.426]], "sites_fractional": [["In", 0.0388, 0.048, 0.475], ["In", 0.2596, 0.2385, 0.4849], ["In", 0.003, 0.4889, 0.4405], ["In", 0.2407, 0.7549, 0.4752], ["In", 0.5017, 0.0024, 0.4809], ["In", 0.7176, 0.2609, 0.4824], ["In", 0.4728, 0.4958, 0.4569], ["In", 0.753, 0.7544, 0.4777], ["P", 0.1438, 0.351, 0.4172], ["P", 0.3753, 0.1208, 0.428], ["P", 0.1205, 0.8861, 0.4259], ["P", 0.3634, 0.6436, 0.4199], ["P", 0.6236, 0.3767, 0.4232], ["P", 0.8644, 0.1338, 0.4338], ["P", 0.628, 0.8789, 0.4305], ["P", 0.8636, 0.6375, 0.4196], ["In", 0.9945, 0.2434, 0.3767], ["In", 0.2525, 0.0019, 0.3776], ["In", 0.0038, 0.7581, 0.3763], ["In", 0.2491, 0.5002, 0.375], ["In", 0.4948, 0.2455, 0.3776], ["In", 0.754, 0.0034, 0.38], ["In", 0.5054, 0.757, 0.3771], ["In", 0.7465, 0.5006, 0.3748], ["P", 0.125, 0.125, 0.3288], ["P", 0.375, 0.375, 0.3288], ["P", 0.125, 0.625, 0.3288], ["P", 0.375, 0.875, 0.3288], ["P", 0.625, 0.125, 0.3288], ["P", 0.875, 0.375, 0.3288], ["P", 0.625, 0.625, 0.3288], ["P", 0.875, 0.875, 0.3288], ["In", 0.0, 0.0, 0.2818], ["In", 0.25, 0.25, 0.2818], ["In", 0.0, 0.5, 0.2818], ["In", 0.25, 0.75, 0.2818], ["In", 0.5, 0.0, 0.2818], ["In", 0.75, 0.25, 0.2818], ["In", 0.5, 0.5, 0.2818], ["In", 0.75, 0.75, 0.2818], ["P", 0.125, 0.375, 0.2349], ["P", 0.375, 0.125, 0.2349], ["P", 0.125, 0.875, 0.2349], ["P", 0.375, 0.625, 0.2349], ["P", 0.625, 0.375, 0.2349], ["P", 0.875, 0.125, 0.2349], ["P", 0.625, 0.875, 0.2349], ["P", 0.875, 0.625, 0.2349], ["In", 0.0, 0.25, 0.1879], ["In", 0.25, 0.0, 0.1879], ["In", 0.0, 0.75, 0.1879], ["In", 0.25, 0.5, 0.1879], ["In", 0.5, 0.25, 0.1879], ["In", 0.75, 0.0, 0.1879], ["In", 0.5, 0.75, 0.1879], ["In", 0.75, 0.5, 0.1879], ["P", 0.125, 0.125, 0.1409], ["P", 0.375, 0.375, 0.1409], ["P", 0.125, 0.625, 0.1409], ["P", 0.375, 0.875, 0.1409], ["P", 0.625, 0.125, 0.1409], ["P", 0.875, 0.375, 0.1409], ["P", 0.625, 0.625, 0.1409], ["P", 0.875, 0.875, 0.1409], ["In", 0.0, 0.9999, 0.0983], ["In", 0.249, 0.2552, 0.0957], ["In", 0.003, 0.5023, 0.0927], ["In", 0.2587, 0.7395, 0.0927], ["In", 0.504, 0.9958, 0.0938], ["In", 0.7422, 0.2583, 0.097], ["In", 0.5043, 0.4996, 0.0917], ["In", 0.7485, 0.7457, 0.0917], ["P", 0.1431, 0.3834, 0.0454], ["P", 0.3855, 0.1389, 0.0499], ["P", 0.1194, 0.8707, 0.0535], ["P", 0.3799, 0.6165, 0.0404], ["P", 0.64, 0.3825, 0.0455], ["P", 0.8758, 0.1324, 0.0564], ["P", 0.6139, 0.8646, 0.0423], ["P", 0.8738, 0.6193, 0.0447], ["In", 0.9897, 0.2657, 0.0124], ["In", 0.2541, 0.9995, 0.019], ["In", 0.9854, 0.7668, 0.004], ["In", 0.2866, 0.4669, 0.987], ["In", 0.5068, 0.2611, 0.0004], ["In", 0.7583, 0.9992, 0.014], ["In", 0.4797, 0.7516, 0.9853], ["In", 0.7849, 0.4861, 0.9855], ["O", 0.1136, 0.6143, 0.6238], ["O", 0.2011, 0.8575, 0.6678], ["O", 0.0716, 0.4459, 0.5413], ["O", 0.4193, 0.4344, 0.7411], ["Al", 0.6983, 0.2072, 0.934], ["O", 0.7887, 0.2231, 0.8044], ["O", 0.1443, 0.355, 0.848], ["O", 0.7247, 0.9081, 0.7037], ["Sc", 0.4967, 0.6798, 0.6325], ["Al", 0.0779, 0.5935, 0.5202], ["Al", 0.3772, 0.4356, 0.5394], ["O", 0.1909, 0.3713, 0.9327], ["Al", 0.7217, 0.8672, 0.856], ["O", 0.9996, 0.1096, 0.8117], ["Al", 0.9639, 0.7826, 0.8255], ["O", 0.7748, 0.8216, 0.5416], ["O", 0.1143, 0.0328, 0.7236], ["Al", 0.5221, 0.4096, 0.6136], ["O", 0.791, 0.4922, 0.6792], ["Al", 0.3492, 0.4013, 0.6943], ["Al", 0.986, 0.045, 0.6951], ["O", 0.8026, 0.8007, 0.8164], ["Al", 0.2902, 0.9752, 0.535], ["Sc", 0.0171, 0.4706, 0.8255], ["O", 0.8032, 0.4492, 0.7999], ["Al", 0.1715, 0.2474, 0.6596], ["Al", 0.3736, 0.8686, 0.7872], ["O", 0.1361, 0.3752, 0.6289], ["O", 0.3597, 0.1833, 0.8768], ["Sc", 0.8872, 0.7303, 0.5772], ["O", 0.2122, 0.313, 0.708], ["Al", 0.457, 0.8672, 0.8692], ["Al", 0.1901, 0.605, 0.7388], ["O", 0.7332, 0.5809, 0.8623], ["Sc", 0.5469, 0.9307, 0.7], ["Al", 0.5458, 0.0085, 0.8022], ["Al", 0.8731, 0.3665, 0.6839], ["Al", 0.115, 0.4997, 0.6609], ["O", 0.4605, 0.5546, 0.5216], ["Al", 0.7098, 0.528, 0.6296], ["O", 0.73, 0.8021, 0.9072], ["O", 0.7881, 0.9979, 0.8685], ["Al", 0.5673, 0.4411, 0.9326], ["O", 0.9183, 0.3807, 0.8697], ["Al", 0.2168, 0.5003, 0.8954], ["Al", 0.1064, 0.9541, 0.5777], ["O", 0.6668, 0.3776, 0.6229], ["O", 0.0228, 0.1905, 0.9555], ["Al", 0.2493, 0.2861, 0.8866], ["O", 0.5017, 0.8987, 0.7599], ["O", 0.9747, 0.8558, 0.7743], ["O", 0.573, 0.1083, 0.8513], ["O", 0.8722, 0.7521, 0.6399], ["O", 0.4685, 0.8342, 0.6572], ["O", 0.0213, 0.9684, 0.9185], ["O", 0.9542, 0.7623, 0.8828], ["O", 0.8399, 0.2949, 0.7308], ["Al", 0.9152, 0.1896, 0.7731], ["O", 0.9302, 0.3909, 0.9712], ["Al", 0.7472, 0.3357, 0.7705], ["Al", 0.3169, 0.9335, 0.9368], ["Al", 0.1758, 0.4035, 0.5772], ["O", 0.4636, 0.5327, 0.8147], ["Al", 0.7266, 0.6519, 0.9116], ["Al", 0.6546, 0.8709, 0.572], ["O", 0.262, 0.9389, 0.5894], ["O", 0.0643, 0.7324, 0.9473], ["O", 0.6016, 0.3535, 0.7673], ["Al", 0.4832, 0.1169, 0.8959], ["O", 0.2686, 0.5881, 0.9398], ["O", 0.8789, 0.0395, 0.651], ["Al", 0.9939, 0.315, 0.5242], ["O", 0.9576, 0.8791, 0.6931], ["O", 0.5685, 0.7485, 0.5764], ["Sc", 0.1123, 0.9852, 0.7909], ["Al", 0.3558, 0.2102, 0.5796], ["O", 0.0807, 0.2105, 0.4999], ["O", 0.065, 0.532, 0.8923], ["O", 0.0119, 0.4268, 0.6942], ["O", 0.6824, 0.6108, 0.5086], ["Al", 0.9546, 0.1656, 0.6182], ["O", 0.3568, 0.8812, 0.9867], ["O", 0.5501, 0.1757, 0.9419], ["O", 0.7029, 0.1594, 0.588], ["O", 0.7287, 0.3595, 0.5394], ["O", 0.9568, 0.6326, 0.8126], ["O", 0.8333, 0.6912, 0.7358], ["O", 0.5832, 0.8832, 0.8424], ["O", 0.6456, 0.6397, 0.6638], ["Al", 0.7255, 0.1197, 0.8415], ["Al", 0.3051, 0.7014, 0.9062], ["O", 0.805, 0.5656, 0.5887], ["Al", 0.1014, 0.377, 0.7386], ["Sc", 0.8489, 0.9462, 0.9253], ["Sc", 0.0195, 0.3424, 0.918], ["O", 0.6269, 0.5776, 0.9458], ["Al", 0.2327, 0.6461, 0.5883], ["O", 0.1304, 0.1812, 0.8846], ["Al", 0.3655, 0.1437, 0.817], ["Sc", 0.8109, 0.5088, 0.5282], ["O", 0.3334, 0.7241, 0.614], ["O", 0.4724, 0.1268, 0.7735], ["O", 0.6887, 0.3556, 0.9501], ["Al", 0.1048, 0.2148, 0.825], ["Sc", 0.8053, 0.9346, 0.76], ["O", 0.3971, 0.984, 0.8263], ["Al", 0.7691, 0.2961, 0.5895], ["O", 0.8516, 0.6046, 0.9384], ["O", 0.357, 0.3867, 0.4873], ["Sc", 0.7834, 0.6225, 0.8017], ["O", 0.5697, 0.0868, 0.6779], ["O", 0.7442, 0.2257, 0.8828], ["O", 0.4053, 0.2969, 0.8081], ["O", 0.2342, 0.8351, 0.9077], ["O", 0.0447, 0.0771, 0.5914], ["Al", 0.2344, 0.9586, 0.7081], ["O", 0.2542, 0.9071, 0.7599], ["O", 0.141, 0.9684, 0.5225], ["O", 0.709, 0.9268, 0.6205], ["O", 0.2191, 0.1323, 0.8053], ["O", 0.4768, 0.1377, 0.6035], ["Al", 0.5341, 0.4942, 0.7657], ["O", 0.2958, 0.6705, 0.7672], ["O", 0.0771, 0.6819, 0.7125], ["O", 0.0909, 0.8687, 0.8402], ["O", 0.4423, 0.7577, 0.9155], ["O", 0.4266, 0.256, 0.6991], ["O", 0.4525, 0.3388, 0.5724], ["O", 0.2256, 0.0442, 0.9534], ["Al", 0.5737, 0.6215, 0.5467], ["Al", 0.9638, 0.7608, 0.7318], ["Al", 0.7319, 0.611, 0.7081], ["O", 0.5854, 0.1616, 0.5069], ["O", 0.6965, 0.0231, 0.7926], ["O", 0.12, 0.6026, 0.4679], ["O", 0.2805, 0.5088, 0.5745], ["Al", 0.8221, 0.8856, 0.6588], ["O", 0.3457, 0.1134, 0.5334], ["Al", 0.4473, 0.4021, 0.8448], ["Sc", 0.7551, 0.3941, 0.8607], ["Sc", 0.7136, 0.0942, 0.6463], ["O", 0.4303, 0.4593, 0.652], ["O", 0.5722, 0.9725, 0.5464], ["Al", 0.3271, 0.8703, 0.6356], ["O", 0.3607, 0.885, 0.5002], ["O", 0.1811, 0.6913, 0.539], ["O", 0.8919, 0.0728, 0.7383], ["O", 0.2513, 0.2982, 0.553], ["O", 0.1247, 0.4975, 0.7705], ["O", 0.5705, 0.5451, 0.5952], ["O", 0.8432, 0.2636, 0.6423], ["Al", 0.0999, 0.0915, 0.9275], ["O", 0.0419, 0.1768, 0.6665], ["O", 0.9213, 0.2655, 0.5708], ["Sc", 0.0577, 0.7706, 0.651], ["O", 0.6469, 0.5842, 0.7539], ["O", 0.2933, 0.2005, 0.6328], ["O", 0.4366, 0.9777, 0.9089], ["Al", 0.4258, 0.1394, 0.6614], ["O", 0.3359, 0.4124, 0.8804], ["O", 0.8661, 0.8839, 0.9847], ["O", 0.3538, 0.0089, 0.6785], ["O", 0.3918, 0.7736, 0.831], ["Al", 0.0826, 0.8432, 0.8971], ["Al", 0.3511, 0.6357, 0.8161], ["Al", 0.4687, 0.2732, 0.7548], ["O", 0.2643, 0.6173, 0.8614], ["O", 0.4485, 0.4026, 0.9661], ["Al", 0.9816, 0.6409, 0.915], ["O", 0.0305, 0.2961, 0.7782], ["O", 0.5686, 0.4016, 0.8783], ["O", 0.9376, 0.635, 0.5272], ["O", 0.9061, 0.3961, 0.4896], ["Al", 0.5777, 0.1171, 0.5611], ["O", 0.2343, 0.5221, 0.6938], ["O", 0.0342, 0.8302, 0.5915], ["O", 0.7649, 0.0845, 0.9554]]}, "structure_after_r2scan": {"lattice_angstrom": [[11.81, 0.0, 0.0], [0.0, 11.81, 0.0], [0.0, 0.0, 31.426]], "sites_fractional": [["In", 0.0363, 0.0364, 0.4742], ["In", 0.2574, 0.2313, 0.4813], ["In", 0.9979, 0.482, 0.4391], ["In", 0.2393, 0.7465, 0.4739], ["In", 0.4995, 0.9956, 0.4797], ["In", 0.7184, 0.252, 0.4807], ["In", 0.4733, 0.4892, 0.4554], ["In", 0.7507, 0.7447, 0.4764], ["P", 0.1417, 0.3465, 0.416], ["P", 0.3747, 0.1146, 0.4265], ["P", 0.12, 0.88, 0.4249], ["P", 0.3637, 0.6382, 0.4191], ["P", 0.6236, 0.3704, 0.4223], ["P", 0.8625, 0.1253, 0.4332], ["P", 0.6265, 0.8731, 0.4297], ["P", 0.8616, 0.6334, 0.4185], ["In", 0.9906, 0.2382, 0.377], ["In", 0.2498, 0.9984, 0.377], ["In", 0.0017, 0.7547, 0.376], ["In", 0.2466, 0.4976, 0.3751], ["In", 0.4923, 0.2424, 0.3773], ["In", 0.7506, 0.9988, 0.3798], ["In", 0.504, 0.7545, 0.377], ["In", 0.7433, 0.4971, 0.3744], ["P", 0.125, 0.125, 0.3288], ["P", 0.375, 0.375, 0.3288], ["P", 0.125, 0.625, 0.3288], ["P", 0.375, 0.875, 0.3288], ["P", 0.625, 0.125, 0.3288], ["P", 0.875, 0.375, 0.3288], ["P", 0.625, 0.625, 0.3288], ["P", 0.875, 0.875, 0.3288], ["In", 0.0, 0.0, 0.2818], ["In", 0.25, 0.25, 0.2818], ["In", 0.0, 0.5, 0.2818], ["In", 0.25, 0.75, 0.2818], ["In", 0.5, 0.0, 0.2818], ["In", 0.75, 0.25, 0.2818], ["In", 0.5, 0.5, 0.2818], ["In", 0.75, 0.75, 0.2818], ["P", 0.125, 0.375, 0.2349], ["P", 0.375, 0.125, 0.2349], ["P", 0.125, 0.875, 0.2349], ["P", 0.375, 0.625, 0.2349], ["P", 0.625, 0.375, 0.2349], ["P", 0.875, 0.125, 0.2349], ["P", 0.625, 0.875, 0.2349], ["P", 0.875, 0.625, 0.2349], ["In", 0.0, 0.25, 0.1879], ["In", 0.25, 0.0, 0.1879], ["In", 0.0, 0.75, 0.1879], ["In", 0.25, 0.5, 0.1879], ["In", 0.5, 0.25, 0.1879], ["In", 0.75, 0.0, 0.1879], ["In", 0.5, 0.75, 0.1879], ["In", 0.75, 0.5, 0.1879], ["P", 0.125, 0.125, 0.1409], ["P", 0.375, 0.375, 0.1409], ["P", 0.125, 0.625, 0.1409], ["P", 0.375, 0.875, 0.1409], ["P", 0.625, 0.125, 0.1409], ["P", 0.875, 0.375, 0.1409], ["P", 0.625, 0.625, 0.1409], ["P", 0.875, 0.875, 0.1409], ["In", 0.001, 0.999, 0.0975], ["In", 0.2492, 0.2547, 0.095], ["In", 0.0032, 0.5015, 0.0919], ["In", 0.259, 0.7391, 0.0918], ["In", 0.5036, 0.9957, 0.0931], ["In", 0.7428, 0.2577, 0.0965], ["In", 0.5046, 0.499, 0.0907], ["In", 0.7485, 0.746, 0.091], ["P", 0.143, 0.3823, 0.0436], ["P", 0.3857, 0.1391, 0.0482], ["P", 0.1194, 0.8699, 0.0514], ["P", 0.3803, 0.6163, 0.0386], ["P", 0.6405, 0.3808, 0.0435], ["P", 0.8766, 0.132, 0.0552], ["P", 0.6126, 0.8639, 0.0409], ["P", 0.8727, 0.618, 0.0433], ["In", 0.9906, 0.2633, 0.0099], ["In", 0.2559, 0.9978, 0.0169], ["In", 0.9841, 0.7659, 0.0018], ["In", 0.2859, 0.4666, 0.9854], ["In", 0.5062, 0.2612, 0.9978], ["In", 0.7581, 0.9993, 0.0128], ["In", 0.4801, 0.7507, 0.9832], ["In", 0.7838, 0.4837, 0.9838], ["O", 0.1089, 0.6007, 0.6206], ["O", 0.2003, 0.8469, 0.6653], ["O", 0.0716, 0.4329, 0.5372], ["O", 0.42, 0.4291, 0.7371], ["Al", 0.6962, 0.2069, 0.9316], ["O", 0.7891, 0.2181, 0.8021], ["O", 0.1394, 0.3479, 0.8437], ["O", 0.7234, 0.9006, 0.701], ["Sc", 0.4931, 0.6644, 0.6305], ["Al", 0.078, 0.5824, 0.5175], ["Al", 0.3757, 0.4244, 0.5367], ["O", 0.1884, 0.3696, 0.9295], ["Al", 0.7219, 0.8653, 0.8541], ["O", 0.9963, 0.1005, 0.8091], ["Al", 0.964, 0.7782, 0.8228], ["O", 0.7735, 0.8079, 0.5398], ["O", 0.1131, 0.0218, 0.7203], ["Al", 0.5214, 0.3991, 0.6111], ["O", 0.7906, 0.4837, 0.6768], ["Al", 0.3487, 0.3946, 0.6909], ["Al", 0.985, 0.0343, 0.692], ["O", 0.802, 0.7985, 0.814], ["Al", 0.2911, 0.964, 0.5332], ["Sc", 0.0158, 0.467, 0.8228], ["O", 0.802, 0.4451, 0.7974], ["Al", 0.1719, 0.2355, 0.6566], ["Al", 0.3755, 0.8709, 0.7852], ["O", 0.1358, 0.362, 0.6253], ["O", 0.358, 0.1828, 0.8734], ["Sc", 0.8875, 0.7171, 0.5752], ["O", 0.2118, 0.303, 0.7045], ["Al", 0.4568, 0.8644, 0.8669], ["Al", 0.1869, 0.5936, 0.7357], ["O", 0.7325, 0.5785, 0.8597], ["Sc", 0.5451, 0.9204, 0.697], ["Al", 0.5471, 0.0085, 0.8002], ["Al", 0.8703, 0.3564, 0.6813], ["Al", 0.1127, 0.4859, 0.6575], ["O", 0.4582, 0.5447, 0.5197], ["Al", 0.7091, 0.5178, 0.6274], ["O", 0.7305, 0.8001, 0.9049], ["O", 0.7875, 0.9962, 0.8667], ["Al", 0.5646, 0.441, 0.9298], ["O", 0.9162, 0.3816, 0.8673], ["Al", 0.2164, 0.5001, 0.8938], ["Al", 0.1062, 0.9405, 0.5752], ["O", 0.6658, 0.3668, 0.6209], ["O", 0.0194, 0.1878, 0.9526], ["Al", 0.245, 0.284, 0.8828], ["O", 0.5035, 0.8969, 0.7577], ["O", 0.9739, 0.8502, 0.7713], ["O", 0.5733, 0.1081, 0.8489], ["O", 0.8703, 0.7415, 0.6373], ["O", 0.4667, 0.8202, 0.6549], ["O", 0.0191, 0.9653, 0.9159], ["O", 0.9545, 0.7559, 0.8794], ["O", 0.8359, 0.2864, 0.7282], ["Al", 0.9127, 0.1801, 0.7701], ["O", 0.9287, 0.3886, 0.9688], ["Al", 0.7464, 0.3304, 0.7684], ["Al", 0.3154, 0.9325, 0.9341], ["Al", 0.1745, 0.3902, 0.5737], ["O", 0.4612, 0.5292, 0.8117], ["Al", 0.7253, 0.6499, 0.9091], ["Al", 0.6529, 0.8587, 0.5702], ["O", 0.2617, 0.927, 0.5872], ["O", 0.0618, 0.7303, 0.9447], ["O", 0.6008, 0.3492, 0.765], ["Al", 0.481, 0.1162, 0.893], ["O", 0.2694, 0.5871, 0.9376], ["O", 0.8782, 0.0287, 0.6478], ["Al", 0.9914, 0.3035, 0.5209], ["O", 0.9565, 0.8691, 0.69], ["O", 0.5651, 0.7378, 0.5738], ["Sc", 0.1109, 0.9785, 0.7879], ["Al", 0.357, 0.1987, 0.5765], ["O", 0.0787, 0.2005, 0.4958], ["O", 0.0647, 0.5295, 0.8896], ["O", 0.0104, 0.4133, 0.6905], ["O", 0.6794, 0.5994, 0.5058], ["Al", 0.9536, 0.1528, 0.6146], ["O", 0.3576, 0.8804, 0.9838], ["O", 0.5477, 0.1758, 0.9388], ["O", 0.7047, 0.1476, 0.5857], ["O", 0.7276, 0.3489, 0.5377], ["O", 0.9561, 0.629, 0.8085], ["O", 0.8309, 0.6855, 0.7331], ["O", 0.5833, 0.8822, 0.8405], ["O", 0.6444, 0.6294, 0.6609], ["Al", 0.726, 0.1177, 0.8397], ["Al", 0.3041, 0.7007, 0.9039], ["O", 0.805, 0.5538, 0.5865], ["Al", 0.0997, 0.3649, 0.7354], ["Sc", 0.8468, 0.9475, 0.924], ["Sc", 0.0167, 0.3406, 0.9157], ["O", 0.6228, 0.578, 0.9425], ["Al", 0.2299, 0.633, 0.5862], ["O", 0.1288, 0.1759, 0.8817], ["Al", 0.3635, 0.1424, 0.8138], ["Sc", 0.8088, 0.498, 0.526], ["O", 0.3305, 0.7111, 0.6118], ["O", 0.4726, 0.1247, 0.7708], ["O", 0.6865, 0.356, 0.9468], ["Al", 0.1011, 0.2066, 0.8222], ["Sc", 0.8028, 0.9275, 0.7579], ["O", 0.3975, 0.9839, 0.8236], ["Al", 0.7684, 0.2853, 0.5876], ["O", 0.8497, 0.6006, 0.9358], ["O", 0.3584, 0.3771, 0.4841], ["Sc", 0.782, 0.6188, 0.799], ["O", 0.5684, 0.0766, 0.675], ["O", 0.7445, 0.2248, 0.8806], ["O", 0.4018, 0.2951, 0.8045], ["O", 0.2322, 0.8336, 0.9052], ["O", 0.0378, 0.0624, 0.5859], ["Al", 0.2343, 0.9487, 0.7053], ["O", 0.2548, 0.8994, 0.7573], ["O", 0.1424, 0.9552, 0.5201], ["O", 0.7073, 0.9155, 0.6182], ["O", 0.217, 0.1265, 0.802], ["O", 0.4778, 0.1277, 0.6008], ["Al", 0.5323, 0.4895, 0.7632], ["O", 0.2927, 0.6571, 0.7641], ["O", 0.0747, 0.6728, 0.71], ["O", 0.0897, 0.8647, 0.8376], ["O", 0.4412, 0.7569, 0.9126], ["O", 0.4278, 0.25, 0.6953], ["O", 0.4519, 0.3288, 0.5699], ["O", 0.2235, 0.0422, 0.9512], ["Al", 0.5716, 0.6114, 0.5444], ["Al", 0.9627, 0.7526, 0.7298], ["Al", 0.7311, 0.6031, 0.7055], ["O", 0.5867, 0.1516, 0.5049], ["O", 0.6977, 0.0202, 0.7905], ["O", 0.1182, 0.5944, 0.465], ["O", 0.2776, 0.4966, 0.5713], ["Al", 0.8204, 0.8748, 0.6563], ["O", 0.3479, 0.1012, 0.5307], ["Al", 0.4439, 0.3989, 0.8419], ["Sc", 0.7532, 0.3933, 0.8588], ["Sc", 0.7132, 0.0831, 0.6444], ["O", 0.4287, 0.4547, 0.6483], ["O", 0.5734, 0.9616, 0.5441], ["Al", 0.3265, 0.8569, 0.6333], ["O", 0.3604, 0.8756, 0.4974], ["O", 0.1805, 0.6795, 0.5367], ["O", 0.8906, 0.0645, 0.7348], ["O", 0.252, 0.2864, 0.5493], ["O", 0.1197, 0.4863, 0.7665], ["O", 0.5722, 0.5336, 0.5922], ["O", 0.8441, 0.2536, 0.6396], ["Al", 0.098, 0.0886, 0.9252], ["O", 0.044, 0.1622, 0.6618], ["O", 0.92, 0.2542, 0.5675], ["Sc", 0.0561, 0.7591, 0.6491], ["O", 0.6453, 0.5792, 0.7512], ["O", 0.2936, 0.1893, 0.6296], ["O", 0.4344, 0.9768, 0.9058], ["Al", 0.4259, 0.1302, 0.6589], ["O", 0.3306, 0.4107, 0.8762], ["O", 0.8643, 0.8832, 0.9829], ["O", 0.3543, 0.9987, 0.6759], ["O", 0.3922, 0.7718, 0.8274], ["Al", 0.08, 0.8395, 0.8948], ["Al", 0.3494, 0.6334, 0.8133], ["Al", 0.4679, 0.2698, 0.7516], ["O", 0.2635, 0.617, 0.8591], ["O", 0.4466, 0.4018, 0.9633], ["Al", 0.98, 0.6373, 0.9127], ["O", 0.0287, 0.283, 0.7739], ["O", 0.5651, 0.4001, 0.8754], ["O", 0.9371, 0.6219, 0.5243], ["O", 0.9021, 0.3845, 0.4866], ["Al", 0.5796, 0.1057, 0.559], ["O", 0.2312, 0.5119, 0.6902], ["O", 0.0359, 0.8158, 0.5891], ["O", 0.7618, 0.0844, 0.9537]]}, "definitions": "The barrier for holes is the channel's valence edge less the insulator's, and that for electrons is the insulator's conduction edge less the channel's. By our own rule, the glass's valence edge passes over one filled level for every 20 anions, which in oxides usually puts it 0.2 to 0.7 eV under the highest, and with nitrogen can put it further. Its conduction edge passes over up to as many empty levels that are spread over fewer than ten atoms.", "run_times": ["r²SCAN and HSE06 on the channel's crystal in our DFT code (8 atoms): 28 s on 16 vCPUs (AMD EPYC).", "melt, quench and vibrations of the glass with PET-MAD, 6 runs (125 atoms): 2,991 to 3,122 s each on 4 vCPUs (AMD EPYC).", "r²SCAN relaxation of the glass in our DFT code, 6 runs (125 atoms): 108 to 453 s each on 16 vCPUs (AMD EPYC, Intel Xeon).", "levels of the glass in our DFT code, once with HSE06 and twice with dielectric-dependent PBE0, 6 runs (125 atoms): 178 to 411 s each on 16 vCPUs (AMD EPYC, Intel Xeon).", "melt and quench of the insulator on the channel with PET-MAD, 10 runs (265 atoms): 677 to 1,438 s each on 16 vCPUs (AMD EPYC, Intel Xeon).", "r²SCAN relaxation of the stack in our DFT code, 10 runs (265 atoms): 158 to 316 s each on 16 vCPUs (AMD EPYC)."]}